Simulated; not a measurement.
{"formula": "Cu4ZnSi", "space_group": "Cmcm", "property": "orbital make-up of the electronic states", "method": {"name": "r²SCAN, with Löwdin's projections of the states", "program": "our DFT code", "known_error": "In our tests on 61 crystals, our DFT code and VASP agreed within 0.05 eV on a centre and 1 point on a share nine times in ten, but another choice of orbitals often changes a share by 10 to 60% of itself, and typically moves a centre by 0.1 eV, or by 0.3 for an early metal's d and 0.7 for a metal's p."}, "notes": ["Our DFT code projects the states on free atoms' orbitals, made orthogonal by Löwdin's method, and our own script averages over energy, so counts and shares are approximate.", "A shell's centre is the mean energy of the middle 80% of its filled states, over all its element's atoms, and its marks are the means around their 10% and 90% points. Its count includes its share of the bonds, so a formally empty shell has one too.", "In our tests against measurement (in arXiv:1505.05245 and arXiv:2007.11150), r²SCAN put the d states of Zn and Cd 1.6 to 3.2 eV too high.", "Energies are from the Fermi level, and states are counted down to −12 eV, or −17 for Zn 3d and Si 3p. A shell may have gaps between its marks, so its centre is a mean and needn't be a level. Weight in a distant band can pull a mark far out, and the centre too.", "Densities of states are of both spins, and are converged to about 5%, except beside narrow peaks and in dips. Those at the Fermi level are averaged over about 0.1 eV, so beside a steep edge they take in its tail."], "caution": "Some of these results are doubtful; see the notes after them.", "values": {"filled_shells": {"Cu 3d": {"electrons_per_atom": 9.7, "centre_eV": -3.54, "lower_mark_eV": -5.1, "upper_mark_eV": -2.4}, "Zn 3d": {"electrons_per_atom": 10.0, "centre_eV": -7.34, "lower_mark_eV": -7.6, "upper_mark_eV": -6.9}, "Si 3p": {"electrons_per_atom": 3.4, "centre_eV": -4.28, "lower_mark_eV": -7.6, "upper_mark_eV": -0.6}}, "states_at_the_fermi_level_per_eV_per_atom": 0.32, "mean_states_per_eV_per_atom_in_ranges_from_the_fermi_level": {"−1.5 to 0 eV": 0.35, "−0.3 to 0 eV": 0.3, "0 to 0.3 eV": 0.31, "0 to 1.5 eV": 0.26}, "shares_at_the_fermi_level_percent": {"Si 3p": 29, "Cu 3d": 21, "the rest": 49}, "states_at_the_fermi_level_per_eV_per_atom_of_its_element": {"Cu 3d": 0.1, "Zn 3d": 0.008, "Si 3p": 0.56}}, "structure": {"cell": {"a": 3.614, "b": 17.184, "c": 4.929}, "sites": [["Cu", "4a", 0, 0, 0], ["Cu", "4c", 0, 0.4258, 0.25], ["Cu", "8f", 0, 0.1469, 0.0018], ["Zn", "4c", 0, 0.273, 0.25], ["Si", "4c", 0, 0.5789, 0.25]], "relaxed_in": "r²SCAN", "starting_structure": "a calculated one from the Alexandria database"}, "ground_state": {"method": "r²SCAN", "program": "our DFT code", "energy_above_hull_meV_per_atom": 99, "magnetic_order": "none"}, "notes_on_the_results": {"notes": ["Within 1.5 eV of the Fermi level the density of states, per eV and atom and averaged over about 0.1 eV, is highest (0.40) at −1.00 eV. Within 1.5 eV of the Fermi level it is lowest (0.23) at the upper end of that range.", "The rest of the states lies in shells that aren't named, such as most elements' outer s, or in no orbital, as between the atoms. At the Fermi level it is so large that the named shells are a poor description. Most metals' empty p shells aren't projected on, so their neighbours' counts and shares take in part of that weight."]}, "run_times": {"this_property": ["Our DFT code, r²SCAN single point with density of states (12 atoms, 700 k-points, 4,693-point k-mesh for the density of states): 1.8 min on 16 vCPUs (Intel Xeon)."]}}